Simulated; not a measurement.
{"formula": "MnFeGa", "space_group": "Pnma", "property": "electric field gradients and quadrupole couplings", "method": {"name": "r²SCAN", "program": "dft", "known_error": "In our tests on 74 crystals, none a known magnet or with a U, 83 quadrupole couplings lay typically 10% from the measured ones, but small ones can be far off, and in four salts with nearly degenerate d orbitals Fe's Mössbauer splittings were mostly 1.6 to 3 times too large."}, "notes": ["The gradients are for atoms at rest. Vzz is the tensor's principal value of largest size. A coupling is the size of eQVzz/h, for the isotope's tabulated quadrupole moment Q (Stone, IAEA, INDC(NDS)-0833, 2021).", "The gradients are those of the magnetic state, whose order, uneven filling of the orbitals or slight distortion can give a site a gradient or an asymmetry that the structure's symmetry forbids. Where it makes a site's atoms differ, the largest is given. An NQR line leaves out the hyperfine field of that order, which would split it.", "The remaining notes are on the crystal's structure and ground state.", "r²SCAN puts the magnetic metals Cr, Fe and Co too low in energy beside many of their compounds, so one that has been made can seem unstable, most of all where that element is among its competing phases.", "r²SCAN can give a metal moments that are too large, or that the real one lacks, and can choose the wrong order.", "r²SCAN's large moments on Mn made several metals' volumes over 5% too large in our tests."], "caution": "Some of these results are doubtful; see the notes after them.", "structure": {"cell": {"a": 4.999, "b": 4.115, "c": 7.698}, "sites": [["Mn", "4c", 0.1133, 0.25, 0.1782], ["Fe", "4c", 0.1366, 0.25, 0.52], ["Ga", "4c", 0.1817, 0.25, 0.8499]], "relaxed_in": "r²SCAN", "starting_structure": "a calculated one from the Open Quantum Materials Database"}, "values": {"sites": {"Mn": {"Vzz_1e21_V_per_m2": -2.06, "asymmetry": 0.92, "isotope": "55Mn", "quadrupole_coupling_size_MHz": 16.4, "highest_NQR_line_MHz": 4.4}, "Fe": {"Vzz_1e21_V_per_m2": 2.96, "asymmetry": 0.76}, "Ga": {"Vzz_1e21_V_per_m2": 5.17, "asymmetry": 0.31, "Vzz_axis": "at 45° to its shortest bond (to Fe)", "isotope": "69Ga", "quadrupole_coupling_size_MHz": 21.4, "highest_NQR_line_MHz": 10.8}}}, "ground_state": {"method": "r²SCAN", "program": "dft", "energy_above_hull_meV_per_atom": 13, "magnetic_order": "ferromagnetic"}, "notes_on_the_results": {"notes": ["By Löwdin's projections, Ga's p orbital along the axis of Vzz holds 0.85 electrons, and the two across it 0.98 each on average. These counts move charge from anions to cations, so they compare only between sites with like neighbours, and to about 0.03 electron. In our tests an imbalance of under 0.2 electron followed the gradient poorly.", "At Mn and Fe, a coarser mesh of k-points may change the gradient by up to a quarter, or by 0.04 × 10²¹ V/m² where it is small.", "Where the asymmetry is near 1, Vzz's sign and axis say little."]}, "run_times": {"this_property": ["r²SCAN single point with electric field gradients, 2 runs (12 atoms, spin-polarised): 26 s (560 k-points) and 50 s (1,188 k-points) on 16 vCPUs (AMD EPYC).", "r²SCAN single point (12 atoms, 560 k-points, spin-polarised): 39 s on 16 vCPUs (AMD EPYC).", "Together these used 31 vCPU-minutes."]}}